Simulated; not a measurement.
{"formula": "SmPO4", "space_group": "P2_1/c", "property": "the electronic and static permittivities, Born charges and optical vibrations at Γ", "method": {"name": "the dielectric response, starting from the crystal as relaxed in HSE06", "program": "our DFT code", "run_in": "HSE06", "as_run": ["Our DFT code calculated the response to a field and the vibrations at Γ by perturbation theory in HSE06, for the relaxed crystal. The force constants come from a coarser k-mesh than usual, and are corrected by the change that r²SCAN shows between the two."], "by_quantity": ["birefringence: HSE06, of the electrons alone, at long wavelengths; in size", "refractive index: HSE06, of the electrons alone, at long wavelengths"], "in_general": "Perturbation theory gives the electronic permittivity and, except in most magnets, the Born charges. Where it can't take the ground state's functional, another stands in. Harmonic vibrations give the ions' part. Against measurements, r²SCAN's electronic permittivity was typically 5% off (HSE06's 2%), at worst 31% high or 66% low, and the top frequency 3%. Across 120 crystals, r²SCAN's static permittivity was typically 4% off below 20, and 21% above. Our DFT code gives the electrons' response and force constants. A repeat uses VASP. Our own scripts take slopes where runs give only forces or Berry phases, impose symmetry and sum rules, find the modes, and apply Gonze and Lee's formulas.", "caveats": ["Our PAW files hold the 4f electrons of Sm in the core, as those of a trivalent ion, so its 4f moments and levels are left out unless a method treats that shell by name."]}, "notes": ["Our DFT code calculated the response to a field and the vibrations at Γ by perturbation theory in HSE06, for the relaxed crystal. The force constants come from a coarser k-mesh than usual, and are corrected by the change that r²SCAN shows between the two."], "structure": {"cell": {"a": 6.352, "b": 6.908, "c": 8.045, "beta": 125.84}, "sites": [["Sm", "4e", 0.1882, 0.155, 0.284], ["P", "4e", 0.3088, 0.6605, 0.1974], ["O", "4e", 0.1183, 0.6669, 0.6172], ["O", "4e", 0.1851, 0.5032, 0.2491], ["O", "4e", 0.3408, 0.6004, 0.0296], ["O", "4e", 0.4129, 0.2098, 0.123]], "relaxed_in": "HSE06", "starting_structure": "a measured one from the Crystallography Open Database"}, "values": {"electronic_permittivity": 3.17, "static_permittivity": 11.3, "refractive_index": 1.78, "birefringence": 0.065, "lowest_optical_vibration_at_Γ_in_cm⁻¹": 87, "highest_vibration_at_Γ_without_the_longitudinal_shift_in_cm⁻¹": 1120, "highest_vibration_at_Γ_with_the_longitudinal_shift_in_cm⁻¹": 1199}, "notes_on_the_results": {"notes": ["Electronic permittivity ε∞, with the ions held: 3.10 along b, and from 3.09 to 3.32 in the plane of a and c, with a mean of 3.17. Well below the gap and above the vibrations, the mean gives a refractive index of 1.780, and the birefringence is 0.065.", "Born charges in e, as means over directions: Sm +4.04, P +3.59 (principal values +3.26, +3.41 and +4.09), O1 −1.93 (principal values −2.55, −1.74 and −1.49), O2 −1.91 (principal values −2.77, −1.89 and −1.08), O3 −1.92 (principal values −2.70, −1.83 and −1.23), O4 −1.87 (principal values −2.64, −1.92 and −1.06).", "Static permittivity, with the ions free and the cell held: 10.1 along b, and from 10.5 to 13.2 in the plane of a and c, with a mean of 11.3. Of the 8.09 that the ions add to the mean, 1.29 comes from the vibration at 204 cm⁻¹ (kinetic energy 61% O and 32% Sm), 1.24 from that at 180 cm⁻¹ (64% O, 26% Sm and 10% P) and 1.20 from that at 165 cm⁻¹ (59% O, 30% Sm and 11% P). The lowest vibration that adds 0.1 or more is at 92 cm⁻¹ (86% Sm and 11% O), and adds 0.14. The polar vibrations' mean frequency, weighted by what each adds and taken over inverse squares, is 173 cm⁻¹.", "Optical vibrations at Γ, without the longitudinal shift, run from 87 to 1120 cm⁻¹, and number 69. The lowest one's kinetic energy is 87% Sm, and the highest one's 58% O and 42% P. With the field that a long polar wave brings, the highest frequency in any direction is 1199 cm⁻¹."]}, "run_times": {"this_calculation": ["Our DFT code, HSE06 DFPT Γ-point phonons with their ground state (24 atoms, 18 k-points): 62 min on 16 vCPUs (Intel Xeon).", "Our DFT code, r²SCAN DFPT Γ-point phonons with their ground state, 2 runs (24 atoms): 2.1 min (18 k-points) and 4.5 min (36 k-points) on 16 vCPUs (AMD EPYC).", "Our DFT code, HSE06 single point (24 atoms, 12 k-points): 41 s on 16 vCPUs (AMD EPYC).", "Our DFT code, HSE06 DFPT permittivity and Born charges with their ground state (24 atoms, 12 k-points): 3.9 min on 16 vCPUs (AMD EPYC).", "Together these used 20 vCPU-hours."]}}